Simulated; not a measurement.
{"formula": "LaYPtCu", "space_group": "Amm2", "property": "optical response and colour of a metal", "method": {"name": "r²SCAN", "program": "dft", "known_error": "In our tests on 21 metals, its reflectance near 633 nm missed the measured one by 4 percentage points in the median, but by 19 to 28 in copper, TiN and AuAl₂, and in an earlier test by 38 in VN."}, "notes": ["The spectrum is that of independent particles, without local fields or spin–orbit coupling. The free electrons' damping isn't calculated, but taken as 0.1 eV. The transitions between bands are smeared by 0.1 eV, and their lifetimes, which would smooth peaks and dips, are left out.", "A reflectance is a flat surface's at normal incidence, and the colour is that of its mirror reflection in daylight. They and ε are means over polarisations. The film is free-standing and has that mean ε, and the sunlight is AM1.5G. The sphere is far smaller than the wavelength, and a value for a range is a mean over photon energy.", "r²SCAN puts the filled d bands of Cu too high, so any transitions from them begin too low, in a true metal by some tenths of an eV. r²SCAN misplaces the f levels of La, so the transitions from or to them are unreliable.", "The lowest plasmon is taken as the first energy at which ε₁ rises through zero with an ε₂ under 2, or under 5 if that zero is sharp. The strongest peak of energy loss can lie far higher. Over 8 eV ε₁ often grazes zero, so the plasmon can be many eV wide, and another zero could have counted. Its energy hasn't been tested against measurement."], "structure": {"cell": {"a": 4.511, "b": 3.902, "c": 10.696}, "sites": [["La", "2a", 0, 0, 0], ["Y", "2b", 0.5, 0, 0.2752], ["Pt", "2a", 0, 0, 0.7191], ["Cu", "2b", 0.5, 0, 0.5672]], "relaxed_in": "r²SCAN", "starting_structure": "a calculated one from the Alexandria database"}, "values": {"unscreened_plasma_energy_of_free_electrons_eV": 4.15, "least_unscreened_plasma_energy_over_polarisations_eV": 3.41, "polarisation_of_plasmon_and_onset": "along a", "lowest_plasmon_eV": 11.79, "interband_onset_eV": null, "reflectance_percent": {"450 nm": 42, "550 nm": 44, "633 nm": 50, "650 nm": 52}, "permittivity_at_633_nm": {"ε1": -2.9, "ε2": 10}, "interband_ε2": {"0.5 eV": 74, "0.75 eV": 46, "1 eV": 31, "1.25 eV": 24, "1.5 eV": 15, "2 eV": 10, "3 eV": 9.8, "5 eV": 7.5}, "plasmonic_quality_−ε1/ε2_at_633_nm": 0.28, "colour_CIELAB": {"L*": 73, "a*": 4, "b*": 3, "C*": 5}, "sunlight_absorbed_by_an_opaque_piece_percent": 42, "daylight_through_a_10_nm_film_percent": 40, "width_of_hyperbolic_range_eV": 0.0, "absorption_of_a_small_sphere_in_water_um2_per_um3": {"400 to 700 nm": 23, "700 to 1350 nm": 6.7}, "mean_interband_ε2_from_800_to_2500_nm": 35}, "ground_state": {"method": "r²SCAN", "program": "dft", "energy_above_hull_meV_per_atom": 39, "magnetic_order": "none"}, "notes_on_the_results": {"notes": ["The free electrons' plasma energy is 4.15 eV (4.5 along a, 4.4 along b and 3.4 along c). The plasmon is given for light polarised along a, where the crystal conducts best. That polarisation's ε₁ first rises through zero at 2.34 eV, but with an ε₂ of 8.5 that is too damped to count as a plasmon. The lowest zero that is sharp, or has little loss, is the plasmon at 11.79 eV.", "For light polarised along a, the ε₂ of the transitions between bands is already over 1 at 0.3 eV, the lowest energy that is looked at, so no onset is given. A clear window, in which it stays under 1 just above the plasmon, is looked for only where the plasmon lies under 5 eV.", "At 633 nm, depending on the polarisation, it reflects 47% along a, 52% along b and 50% along c, a contrast of 5 points.", "The absorption of a small sphere of it in water has no strong, clear peak between 0.5 and 5 eV, but rises to 69 μm² per μm³ by 5 eV. The sphere's plasmon needs ε₁ near −3.5 and a small ε₂.", "From 3.91 eV to 5.02 eV, ε₁ is negative for one polarisation and positive for another, and that is the widest of several such stretches. But to count as hyperbolic it has to be larger in size than ε₂ in both, and no such range is 0.05 eV wide. Within that stretch it comes nearest at 4.88 eV, where ε is −3.3 + 6.8i along a, 0.99 + 7.5i along b and −2.7 + 8.1i along c."]}, "run_times": {"this_property": ["r²SCAN single point with independent-particle optics (4 atoms, 672 k-points, 336-point k-mesh for the optics, 80 bands, k·p interpolation between the k-points): 53 s on 4 vCPUs (AMD EPYC)."]}}